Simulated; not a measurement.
{"property": "formation energy and charge levels of a defect in a 2D semiconductor or insulator", "host": "monolayer SnS₂ (1T)", "formula": "SnS2", "defect": "Sb on a site of Sn beside N on a site of S", "symbol": "Sb_Sn–N_S", "series": ["Atoms on a site of Sn, beside N on a site of S, in monolayer SnS₂, with what is put in changing", "Monolayers with Sb on the site of a cation beside N on the site of an anion, with the host changing"], "method": "Plane-wave PAW DFT in our DFT code, on a free-standing monolayer that repeats only in its plane, with no symmetry and no vibrations. r²SCAN+rVV10 made 84 rough relaxations in a cell of 36 sites at one k-point, from different sites, remade bonds, random moves and net spins, and from the lowest neutral shapes among 120 relaxations in a learned potential. The search had no starts from the learned potential PET-MAD. In 3,051 other cases its starts gave a neutral form over 0.1 eV (4% of a typical gap) below the other first starts' in 1.0%, and such a form of another defect in 2.4%. That test covered only neutral states. r²SCAN+rVV10 relaxed the lowest few at each charge in the main cell of 108 sites at Γ, and HSE06, which has no dispersion here, relaxed the lowest few of those, and each charge's shape at the next. r²SCAN+rVV10 also tried HSE06's lowest. rev-vdW-DF2 relaxed only r²SCAN+rVV10's lowest, or failing that HSE06's. Each of these three functionals has its own lattice, which is held. Forces were brought under 0.025 eV/Å. The charges from −2 to +2 were tried. The screened hybrid is a single point on HSE06's structure. It is r²SCAN with a share of exact exchange that follows the sheet's calculated screening, from 13% at short range to 100% at long range. Spin–orbit coupling is only in the values that name it, which are single points with any moment along the normal. Each listed charge's lowest state in the main cell was tested by our DFT code's search for lower electronic states. A charged cell is corrected to a lone defect by our own form of the dielectric-slab correction (after Komsa and others, Phys. Rev. X 4, 031044), with r²SCAN+rVV10's static polarisabilities and the far atoms' potentials.", "lab_check_and_known_error": "This kind missed its lab check for levels, sites and ionisation energies, and passed it for the type of doping. The levels were measured by tunnelling in Mo and W dichalcogenides on substrates, while these sheets are free, and are themselves uncertain by 0.1 to 0.35 eV. With spin–orbit shifts added, HSE06's one-electron levels missed 21 measured depths by 0.30 eV on average (14% of the gap, against a mark of 10%), mostly by being shallower, and ordered 87% of clearly different pairs rightly. Its charge transition levels missed 12 by 0.29 eV (15%), the screened hybrid's by 0.27 (14%), and both ordered only 55% rightly. HSE06 had the measured type of doping in 24 of 26 cases, and the site, shape or spin in 10 of 14, some of them measured on thicker crystals, and two hosts' ionisation energies missed by 3% on average. Before doubtful measurements were set aside those were 25 of 29, 10 of 15 and, for three hosts, 6%. No formation energy was checked against a measurement. In r²SCAN+rVV10, and mostly in Mo and W dichalcogenides, a cell about twice as large moved formation energies and levels by 0.02 eV on average (under 1% of the mean energy or gap), though a shallow carrier's can move by 0.2. In that functional VASP repeated 49 formation energies to 0.02 eV on average (0.7% of their mean size), and 99 levels to under 0.01 eV (0.3% of the gap). In 59 cases from across this kind, a search with three times the starts found an HSE06 state that was over 0.1 eV lower (4% of a typical gap) at 10 of 195 charges, by up to 0.85 eV, though at none in a Mo or W dichalcogenide.", "definitions": "A defect counts as named while its guests stay near their sites and no other atom leaves its own by most of a bond. Other defects of the same atoms, such as swaps, weren't searched in full. Charge transition levels are thermodynamic, between the lowest shapes and spins found at each charge, and include the weakly screened energy of charging a sheet in vacuum. Of the band gaps, only the screened hybrid's and G₀W₀'s have that energy too, so a level just beyond another method's edge (a negative depth) can be inside a free sheet's gap. The screened hybrid's depths can be a few tenths of an eV too large, as its gap is mostly wider than G₀W₀'s and lacks spin–orbit coupling. A substrate or a dielectric would narrow the gap, and make donors and acceptors shallower. A carrier spreads over the cell if its mean weight on the outer half of the atoms is over 60% of that on all. A charge that is only such a carrier isn't counted, and a method that doesn't hold a charge has no value for its levels. A defect that is positive at mid-gap acts as a donor, and one that is negative as an acceptor, while a neutral one may still be a deep trap. There two charges are given where a level lies within 0.1 eV, and a neutral defect's spread carrier counts as given up. The screening length is 2π times the in-plane polarisability. One-electron levels are Kohn–Sham eigenvalues above that method's valence band, aligned by the far atoms with no charge correction. They're among the ten bands on either side of the last filled one, less those that spread over the cell. Without spin or spin–orbit coupling each holds two electrons. HSE06's solid reservoirs have r²SCAN+rVV10's cells, which are scaled to its own minimum unless they hold layers, chains or molecules. In a limit that is rich in one of the host's elements, the monolayer sets the other's, and no further compound is considered. A method in which the monolayer is unstable against its elements has no such limits. Heights count from the bent sheet, and nearest atoms are in Å from the defect's middle, with z along the normal. Moments are Hirshfeld's. A small v is a vacancy.", "notes": ["In HSE06 and the screened hybrid the charge +2 isn't listed as stable, since it's the lowest only at Fermi levels where the perfect sheet itself traps carriers, or within 0.05 eV of those.", "In HSE06 the charge -1 is stable over less than 0.15 eV, which is within the method's error.", "In the screened hybrid the charge -2 is stable over less than 0.15 eV, which is within the method's error."], "host_values": {"lattice_constants_Å": {"HSE06": [3.66], "r²SCAN+rVV10": [3.655], "rev-vdW-DF2": [3.683]}, "bonds_in_HSE06_Å": {"Sn–S": [2.56]}, "band_gap_eV": {"HSE06": 2.52, "screened hybrid": 3.58, "r²SCAN+rVV10": 1.95, "rev-vdW-DF2": 1.48, "r²SCAN+rVV10 with spin–orbit coupling": 1.96, "G₀W₀ from r²SCAN, on HSE06's structure": 3.38}, "valence_band_from_the_vacuum_eV": {"HSE06": -7.44, "screened hybrid": -8.03, "r²SCAN+rVV10": -7.11, "rev-vdW-DF2": -6.95, "r²SCAN+rVV10 with spin–orbit coupling": -7.11}, "static_screening_length_in_r²SCAN+rVV10_Å": 46.2, "carriers_trapped_by_the_perfect_sheet": {"about": "In the same cells and methods, the sheet with no defect was searched for a pair of holes or of electrons that traps itself, from joined atoms and broken bonds, and in HSE06 for a single carrier, from a few distortions. A positive depth means that they are lower trapped than in the band, and a negative one that the state is metastable. No barrier to trapping was calculated, and none of this was checked against a measurement.", "states": [{"carriers": "two holes", "structure_in_HSE06": "Of the host's atoms, these have drawn together: S–S from 3.66 to 2.11 Å. Of the host's atoms, these have drawn apart: S–Sn from 2.56 to 3.73 Å and S–Sn from 2.56 to 3.74 Å. The sheet bends by 0.2 Å across the cell.", "transition": "(+2/0)", "above_the_valence_band_eV": {"HSE06": 0.08, "screened hybrid": 0.51, "r²SCAN+rVV10": -0.37}}]}, "formation_energy_eV_per_formula_unit": {"HSE06": -1.36, "r²SCAN+rVV10": -1.38, "rev-vdW-DF2": -1.11}}, "formation_energy_when_neutral_eV": {"from solid Sb (R-3m), N₂ gas, α-Sn and α-S": {"HSE06": 3.33, "r²SCAN+rVV10": 3.13, "rev-vdW-DF2": 3.03}, "on the two limits": "They are lower bounds, since a guest's own compounds with the host's elements may form first, which can raise them by several eV.", "Sn-rich, with Sb from solid Sb (R-3m) and N from N₂ gas": {"HSE06": 2.65, "r²SCAN+rVV10": 2.44, "rev-vdW-DF2": 2.47}, "S-rich, with Sb from solid Sb (R-3m) and N from N₂ gas": {"HSE06": 1.97, "r²SCAN+rVV10": 1.75, "rev-vdW-DF2": 1.92}}, "energy_to_part_it_into_its_two_neutral_defects_eV": {"HSE06": 0.95, "r²SCAN+rVV10": 0.87, "rev-vdW-DF2": 0.78}, "charge_with_the_Fermi_level_at_mid_gap": {"HSE06": "0", "screened hybrid": "0", "r²SCAN+rVV10": "0", "rev-vdW-DF2": "0"}, "charges_stable_within_the_gap": {"HSE06": [1, 0, -1], "screened hybrid": [1, 0, -1, -2]}, "charge_transition_levels": [{"transition": "(+2/+1)", "caution": "Some of these results are doubtful; see the notes after them.", "from_the_vacuum_eV": {"HSE06": -7.37, "screened hybrid": -7.77, "r²SCAN+rVV10": -7.86, "rev-vdW-DF2": -7.16, "r²SCAN+rVV10 with spin–orbit coupling": -7.84}, "above_the_valence_band_eV": {"HSE06": 0.08, "screened hybrid": 0.25, "r²SCAN+rVV10": -0.74, "rev-vdW-DF2": -0.22, "r²SCAN+rVV10 with spin–orbit coupling": -0.73}, "below_the_conduction_band_eV": {"HSE06": 2.45, "screened hybrid": 3.33, "r²SCAN+rVV10": 2.7, "rev-vdW-DF2": 1.7, "r²SCAN+rVV10 with spin–orbit coupling": 2.69}, "notes_on_the_results": {"caution": ["In HSE06 and the screened hybrid the perfect sheet's own level for trapped holes is deeper than this one or within 0.2 eV of it, so in this step the defect holds them little better, if at all. At the charge +2 the same atoms were 0.3 eV lower as another defect, in r²SCAN+rVV10's rough search, which isn't counted."]}}, {"transition": "(+1/0)", "from_the_vacuum_eV": {"HSE06": -6.88, "screened hybrid": -6.9, "r²SCAN+rVV10": -6.88, "rev-vdW-DF2": -6.98, "r²SCAN+rVV10 with spin–orbit coupling": -6.88}, "above_the_valence_band_eV": {"HSE06": 0.56, "screened hybrid": 1.12, "r²SCAN+rVV10": 0.24, "rev-vdW-DF2": -0.03, "r²SCAN+rVV10 with spin–orbit coupling": 0.24}, "below_the_conduction_band_eV": {"HSE06": 1.96, "screened hybrid": 2.46, "r²SCAN+rVV10": 1.72, "rev-vdW-DF2": 1.52, "r²SCAN+rVV10 with spin–orbit coupling": 1.72}}, {"transition": "(0/-1)", "from_the_vacuum_eV": {"HSE06": -5.07, "screened hybrid": -5.14, "r²SCAN+rVV10": -5.14, "rev-vdW-DF2": -5.37, "r²SCAN+rVV10 with spin–orbit coupling": -5.14}, "above_the_valence_band_eV": {"HSE06": 2.38, "screened hybrid": 2.89, "r²SCAN+rVV10": 1.97, "rev-vdW-DF2": 1.58, "r²SCAN+rVV10 with spin–orbit coupling": 1.97}, "below_the_conduction_band_eV": {"HSE06": 0.15, "screened hybrid": 0.69, "r²SCAN+rVV10": -0.02, "rev-vdW-DF2": -0.09, "r²SCAN+rVV10 with spin–orbit coupling": -0.01}}, {"transition": "(-1/-2)", "from_the_vacuum_eV": {"HSE06": -4.57, "screened hybrid": -4.58, "r²SCAN+rVV10": -4.55, "rev-vdW-DF2": -4.8, "r²SCAN+rVV10 with spin–orbit coupling": -4.55}, "above_the_valence_band_eV": {"HSE06": 2.87, "screened hybrid": 3.45, "r²SCAN+rVV10": 2.56, "rev-vdW-DF2": 2.14, "r²SCAN+rVV10 with spin–orbit coupling": 2.56}, "below_the_conduction_band_eV": {"HSE06": -0.35, "screened hybrid": 0.14, "r²SCAN+rVV10": -0.61, "rev-vdW-DF2": -0.66, "r²SCAN+rVV10 with spin–orbit coupling": -0.61}}], "agreement_of_the_methods": "HSE06, r²SCAN+rVV10 and rev-vdW-DF2 agree on the sign of the formation energy from the elements, and span 0.30 eV, or 9% of the largest. HSE06, screened hybrid, r²SCAN+rVV10 and rev-vdW-DF2 agree on its charge at mid-gap. From the vacuum, the 4 functionals' (+2/+1) levels span 0.70 eV, or 28% of HSE06's gap. From the vacuum, the 4 functionals' (+1/0) levels span 0.10 eV, or 4% of HSE06's gap. From the vacuum, the 4 functionals' (0/-1) levels span 0.30 eV, or 12% of HSE06's gap. From the vacuum, the 4 functionals' (-1/-2) levels span 0.25 eV, or 10% of HSE06's gap.", "states": [{"charge": 2, "method": "HSE06", "net_spin_μB": 0, "structure": "One Sb lies 0.22 Å along the normal and 0.10 Å sideways from a site of Sn, with 5 S at 2.48, 2.59, 2.68, 2.74 and 2.77 Å. One N lies 2.02 Å inwards and 1.01 Å sideways from a site of S, with 2 S at 1.74 and 1.77 Å and 1 Sn at 2.05 Å. From it, that site's other neighbours are 1 Sn at 3.09 Å. The two sites are 2.56 Å apart. Of the host's atoms, these have drawn apart: S–Sn from 2.56 to 3.06 Å, S–Sn from 2.56 to 3.10 Å and S–Sn from 2.56 to 3.13 Å. The sheet bends by 0.3 Å across the cell. The Sb and the N are 2.85 Å apart.", "Bader_charges_e": ["Sb +1.34", "N -1.25"], "one_electron_levels_in_the_gap_eV": {"HSE06": ["0.23: filled, 75% on S, 15% on N, 7% on Sn", "0.50: filled, 75% on S, 19% on Sb, 5% on Sn"], "r²SCAN+rVV10 with spin–orbit coupling": ["0.16 (×2): filled", "0.41 (×2): filled", "1.78 (×2): empty"]}, "charge_correction_eV": 2.4, "nearest_atoms": ["Sb 0.37 -1.57 0.27", "N -0.65 0.98 -0.49", "S 0.10 2.19 -1.51", "S -1.43 -0.33 -1.38", "Sn -2.06 1.93 0.64", "S 0.31 -3.55 -1.23", "S 2.32 -2.68 1.57", "S 2.20 -0.63 -1.58", "S -1.64 -2.68 1.65", "Sn 2.38 1.61 -0.58", "S -3.44 2.73 -1.20", "S 2.08 3.54 1.14", "S 3.86 0.65 1.22", "Sn -3.36 -1.56 0.16", "Sn 4.01 -1.59 -0.07", "Sn 2.18 -4.75 0.12", "Sn -1.55 -4.72 0.14", "S -3.51 0.49 1.81", "S -1.47 3.93 1.73"], "next_states_found": [{"higher_by_eV": {"HSE06": 0.32}, "net_spin_μB": 0, "structure": "One Sb lies 0.33 Å along the normal and 0.12 Å sideways from a site of Sn, with 1 N at 2.21 Å and 5 S at 2.50 and 2.56 (×4) Å. One N lies 1.30 Å inwards and 0.15 Å sideways from a site of S, with 1 S at 1.88 Å, 1 Sb at 2.21 Å and 2 Sn at 2.21 Å. The two sites are 2.56 Å apart. Of the host's atoms, these have drawn apart: S–Sn from 2.56 to 3.75 Å. The sheet bends by 0.2 Å across the cell. The Sb and the N are 2.21 Å apart."}]}, {"charge": 1, "method": "HSE06", "net_spin_μB": 1, "structure": "One Sb lies 0.09 Å along the normal and 0.06 Å sideways from a site of Sn, with 1 N at 2.15 Å and 5 S at 2.51 (×4) and 2.53 Å. One N lies 0.75 Å inwards and 0.05 Å sideways from a site of S, with 1 Sb at 2.15 Å and 2 Sn at 2.23 Å. The two sites are 2.56 Å apart. The Sb and the N are 2.15 Å apart.", "largest_moments_μB": ["N 0.80", "S 0.06"], "Bader_charges_e": ["Sb +1.91", "N -1.07"], "one_electron_levels_in_the_gap_eV": {"HSE06": ["2.27: up, empty, 66% on S, 18% on Sn, 12% on Sb", "1.83: down, empty, 68% on N, 25% on S, 5% on Sn", "2.31: down, empty, 65% on S, 20% on Sn, 11% on Sb"], "r²SCAN+rVV10 with spin–orbit coupling": ["1.06: empty", "1.66: empty", "1.71: empty"]}, "charge_correction_eV": 0.6, "nearest_atoms": ["Sb 0.00 -1.00 -0.17", "N 0.00 1.00 0.62", "Sn 1.80 2.10 -0.10", "Sn -1.80 2.10 -0.11", "S -1.74 -2.00 1.35", "S 1.74 -2.00 1.36", "S 1.83 -0.06 -1.60", "S -1.83 -0.05 -1.61", "S 0.00 -3.14 -1.51", "S 0.00 3.18 -1.55", "S -1.79 4.15 1.40", "S 3.58 1.03 1.37", "S 1.79 4.15 1.40", "S -3.58 1.03 1.36", "Sn 1.83 -4.24 -0.03", "Sn -1.83 -4.24 -0.04", "Sn -3.68 -1.06 -0.08", "Sn 3.68 -1.06 -0.07"], "next_states_found": [{"higher_by_eV": {"HSE06": 1.18}, "net_spin_μB": 1, "structure": "One Sb lies 0.24 Å along the normal and 0.11 Å sideways from a site of Sn, with 5 S at 2.49, 2.60, 2.70 and 2.74 (×2) Å. One N lies 2.00 Å inwards and 1.01 Å sideways from a site of S, with 2 S at 1.74 and 1.77 Å and 1 Sn at 2.05 Å. From it, that site's other neighbours are 1 Sn at 3.13 Å. The two sites are 2.56 Å apart. Of the host's atoms, these have drawn apart: S–Sn from 2.56 to 3.06 Å and S–Sn from 2.56 to 3.12 Å (×2). The sheet bends by 0.3 Å across the cell. The Sb and the N are 2.83 Å apart."}]}, {"charge": 0, "method": "HSE06", "net_spin_μB": 0, "structure": "One Sb lies 0.06 Å along the normal and 0.19 Å sideways from a site of Sn, with 1 N at 2.04 Å and 5 S at 2.53 (×2), 2.56 (×2) and 2.61 Å. One N lies 0.68 Å inwards and 0.05 Å sideways from a site of S, with 1 Sb at 2.04 Å and 2 Sn at 2.13 Å. The two sites are 2.57 Å apart. The Sb and the N are 2.05 Å apart.", "Bader_charges_e": ["Sb +1.95", "N -1.45"], "one_electron_levels_in_the_gap_eV": {"HSE06": ["0.12: filled, 54% on N, 40% on S", "2.40: empty, 65% on S, 23% on Sn, 9% on Sb"], "r²SCAN+rVV10 with spin–orbit coupling": ["0.31 (×2): filled", "1.81 (×2): empty"]}, "nearest_atoms": ["Sb 0.00 -0.94 -0.14", "N 0.00 0.94 0.67", "Sn 1.69 1.98 -0.10", "Sn -1.69 1.98 -0.10", "S 1.75 -2.07 1.34", "S -1.75 -2.07 1.34", "S -1.87 -0.15 -1.65", "S 1.87 -0.15 -1.65", "S 0.00 -3.17 -1.50", "S 0.00 3.18 -1.61", "S -1.78 4.08 1.38", "S 1.78 4.08 1.38", "S 3.58 0.96 1.35", "S -3.58 0.96 1.35", "Sn 1.82 -4.26 -0.04", "Sn -1.82 -4.26 -0.04", "Sn 3.67 -1.12 -0.10", "Sn -3.67 -1.12 -0.10"]}, {"charge": -1, "method": "HSE06", "net_spin_μB": 1, "structure": "One Sb lies 0.24 Å sideways from a site of Sn, with 1 N at 2.06 Å and 5 S at 2.60 (×2), 2.69 (×2) and 2.86 Å. One N lies 0.68 Å inwards from a site of S, with 1 Sb at 2.06 Å and 2 Sn at 2.11 Å. The two sites are 2.56 Å apart. The Sb and the N are 2.07 Å apart.", "largest_moments_μB": ["Sb 0.19", "S 0.14", "S 0.12", "S 0.12", "S 0.10", "S 0.10", "N 0.07"], "Bader_charges_e": ["Sb +1.67", "N -1.47"], "one_electron_levels_in_the_gap_eV": {"HSE06": ["0.20: up, filled, 55% on N, 39% on S, 5% on Sn", "1.59: up, filled, 66% on S, 20% on Sb, 8% on Sn, 6% on N", "0.09: down, filled, 91% on S, 7% on Sn", "0.15: down, filled, 89% on S, 6% on Sn", "0.26: down, filled, 56% on N, 38% on S", "2.29: down, empty, 64% on S, 17% on Sn, 14% on Sb, 5% on N"], "r²SCAN+rVV10 with spin–orbit coupling": ["0.08: filled", "0.11: filled", "0.39: filled", "0.44: filled", "1.46: filled", "1.76: empty"]}, "charge_correction_eV": 0.6, "nearest_atoms": ["Sb 0.00 -0.95 -0.15", "N 0.00 0.95 0.67", "Sn -1.70 1.93 -0.12", "Sn 1.70 1.93 -0.12", "S 1.85 -2.20 1.35", "S -1.84 -2.20 1.36", "S 1.94 -0.14 -1.68", "S -1.94 -0.14 -1.67", "S 0.00 -3.42 -1.59", "S 0.00 3.16 -1.64", "S -3.58 0.91 1.36", "S 3.58 0.91 1.35", "S -1.78 4.04 1.37", "S 1.78 4.04 1.37", "Sn 1.79 -4.32 -0.09", "Sn -1.79 -4.32 -0.08", "Sn 3.64 -1.19 -0.11", "Sn -3.64 -1.19 -0.10"]}, {"charge": -2, "method": "HSE06", "net_spin_μB": 0, "structure": "One Sb lies 0.05 Å along the normal and 0.29 Å sideways from a site of Sn, with 1 N at 2.08 Å, 4 S at 2.66 (×2) and 2.88 (×2) Å and 2 Sn at 3.32 Å. From it, that site's other neighbours are 1 S at 3.08 Å. One N lies 0.69 Å inwards and 0.09 Å sideways from a site of S, with 1 Sb at 2.08 Å and 2 Sn at 2.09 Å. The two sites are 2.56 Å apart. The Sb and the N are 2.08 Å apart.", "Bader_charges_e": ["Sb +1.48", "N -1.51"], "one_electron_levels_in_the_gap_eV": {"HSE06": ["0.00: filled, 92% on S, 7% on Sn", "0.21: filled, 92% on S, 6% on Sn", "0.30: filled, 89% on S, 5% on Sn", "0.38: filled, 55% on N, 39% on S, 5% on Sn", "1.53: filled, 66% on S, 19% on Sb, 8% on Sn, 7% on N"], "r²SCAN+rVV10 with spin–orbit coupling": ["0.00 (×2): filled", "0.06 (×2): filled", "0.18 (×2): filled", "0.28 (×2): filled", "0.54 (×2): filled", "1.47 (×2): filled"]}, "charge_correction_eV": 2.4, "nearest_atoms": ["Sb 0.00 -0.96 -0.14", "N 0.00 0.96 0.66", "Sn -1.70 1.89 -0.13", "Sn 1.70 1.90 -0.13", "S -2.01 -0.13 -1.67", "S 2.01 -0.13 -1.67", "S 1.97 -2.34 1.43", "S -1.97 -2.34 1.43", "S 0.00 -3.66 -1.63", "S 0.00 3.13 -1.67", "S 3.58 0.88 1.37", "S -3.58 0.88 1.37", "Sn 1.78 -4.36 -0.06", "Sn -1.78 -4.36 -0.06", "S -1.78 4.01 1.36", "S 1.78 4.01 1.36", "Sn 3.63 -1.25 -0.08", "Sn -3.63 -1.25 -0.08"]}], "lowest_neutral_shapes_of_the_search": [{"method": "r²SCAN+rVV10, roughly, in the small cell", "above_the_lowest_eV": 0.0, "net_spin_μB": 0, "structure": "One Sb lies 0.18 Å sideways from a site of Sn, with 1 N at 2.06 Å and 5 S at 2.54 (×2), 2.57 (×2) and 2.61 Å. One N lies 0.66 Å inwards and 0.05 Å sideways from a site of S, with 1 Sb at 2.06 Å and 2 Sn at 2.15 Å. The two sites are 2.57 Å apart. The Sb and the N are 2.06 Å apart."}, {"method": "r²SCAN+rVV10, roughly, in the small cell", "above_the_lowest_eV": 1.22, "net_spin_μB": 0, "structure": "One Sb lies 0.53 Å beyond the sheet's outer plane of atoms, with 1 N at 2.06 Å and 2 S at 2.44 and 2.54 Å. One N lies 1.12 Å inwards and 0.87 Å sideways from a site of S, with 1 S at 1.74 Å, 1 Sb at 2.06 Å and 1 Sn at 2.14 Å. From it, that site's other neighbours are 1 Sn at 3.20 Å. A site of Sn is empty, and around it S–S is 3.46, 3.49, 3.53, 3.72, 3.81, 3.84 (×2) and 3.91 Å, against 3.61 and 3.66 Å in the perfect sheet. The two sites are 2.57 Å apart. The sheet bends by 0.1 Å across the cell. The Sb and the N are 2.05 Å apart."}, {"method": "r²SCAN+rVV10, roughly, in the small cell", "above_the_lowest_eV": 1.45, "net_spin_μB": 0, "structure": "One Sb lies 1.07 Å along the normal and 0.60 Å sideways from a site of Sn, with 1 N at 2.13 Å and 3 S at 2.51, 2.60 and 2.71 Å. From it, that site's other neighbours are 2 S at 3.41 and 3.80 Å. One N lies 0.48 Å from the sheet's middle plane, with 1 S at 1.66 Å, 1 Sn at 2.08 Å and 1 Sb at 2.13 Å. A site of S is empty, and around it Sn–Sn is 3.98 Å, against 3.66 Å in the perfect sheet. The two sites are 2.57 Å apart. The Sb and the N are 2.13 Å apart."}, {"method": "r²SCAN+rVV10, roughly, in the small cell", "above_the_lowest_eV": 1.72, "net_spin_μB": 0, "structure": "One Sb lies 0.19 Å along the normal and 0.11 Å sideways from a site of Sn, with 1 N at 2.15 Å and 5 S at 2.63 (×2), 2.69, 2.75 and 2.83 Å. One N lies 1.55 Å inwards and 1.01 Å sideways from a site of S, with 1 S at 1.73 Å, 1 Sn at 2.01 Å and 1 Sb at 2.15 Å. From it, that site's other neighbours are 1 Sn at 3.25 Å. The two sites are 2.57 Å apart. The Sb and the N are 2.15 Å apart."}], "run_times": ["r²SCAN+rVV10 single point in our DFT code (36 atoms): 12 s on 4 vCPUs (AMD EPYC).", "r²SCAN+rVV10 rough relaxations of the search, up to eight in turn, in our DFT code, 15 runs (36 atoms): 54 to 999 s each on 4 vCPUs (AMD EPYC 9755).", "relaxations with a learned potential, and not DFT (36 atoms): 9 s on one shared H100.", "r²SCAN+rVV10 single point in our DFT code, 7 runs (108 atoms): 35 to 201 s each on 16 vCPUs (AMD EPYC, AMD EPYC 9755).", "r²SCAN+rVV10 relaxation in our DFT code, 8 runs (108 atoms): 187 to 503 s each on 16 vCPUs (AMD EPYC 9755, Intel Xeon 6975P-C, Intel Xeon Platinum 8488C).", "HSE06 single point in our DFT code (108 atoms): 15 s on one H200.", "HSE06 relaxation in our DFT code, 14 runs (108 atoms): 15 to 46 s each on one H100.", "HSE06 search for a lower electronic state in our DFT code, 5 runs (108 atoms): 40 to 47 s each on one H100.", "r²SCAN+rVV10 search for a lower electronic state in our DFT code, 6 runs (108 atoms): 248 to 409 s each on 16 vCPUs (AMD EPYC 9755).", "screened hybrid single point in our DFT code (108 atoms): 28 s on one H200.", "screened hybrid single point with a search for a lower electronic state in our DFT code, 5 runs (108 atoms): 48 to 115 s each on one H100.", "rev-vdW-DF2 single point in our DFT code (108 atoms): 37 s on 16 vCPUs (AMD EPYC).", "rev-vdW-DF2 relaxation with a search for a lower electronic state in our DFT code, 5 runs (108 atoms): 194 to 394 s each on 16 vCPUs (AMD EPYC 9755).", "r²SCAN+rVV10 spin–orbit single point in our DFT code (108 atoms): 14 s on one H200.", "r²SCAN+rVV10 spin–orbit single point with a search for a lower electronic state in our DFT code, 5 runs (108 atoms): 12 to 35 s each on one H100."]}